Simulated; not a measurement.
{"formula": "Y2CuSi3", "space_group": "P6/mmm", "property": "orbital make-up of the electronic states", "method": {"name": "r²SCAN, with Löwdin's projections of the states", "program": "our DFT code", "known_error": "In our tests on 61 crystals, our DFT code and VASP agreed within 0.05 eV on a centre and 1 point on a share nine times in ten, but another choice of orbitals often changes a share by 10 to 60% of itself, and typically moves a centre by 0.1 eV, or by 0.3 for an early metal's d and 0.7 for a metal's p."}, "notes": ["Our DFT code projects the states on free atoms' orbitals, made orthogonal by Löwdin's method, and our own script averages over energy, so counts and shares are approximate.", "A shell's centre is the mean energy of the middle 80% of its filled states, over all its element's atoms, and its marks are the means around their 10% and 90% points. Its count includes its share of the bonds, so a formally empty shell has one too.", "Energies are from the Fermi level, and states are counted down to −12 eV, or −17 for Y 4d and Si 3p. A shell may have gaps between its marks, so its centre is a mean and needn't be a level. Weight in a distant band can pull a mark far out, and the centre too.", "Densities of states are of both spins, and are converged to about 5%, except beside narrow peaks and in dips. Those at the Fermi level are averaged over about 0.1 eV, so beside a steep edge they take in its tail.", "The rest of the states lies in shells that aren't named, such as most elements' outer s, or in no orbital, as between the atoms. Most metals' empty p shells aren't projected on, so their neighbours' counts and shares take in part of that weight.", "The d shell of Y is wide enough to take in part of the neighbours' states, so its weight in the filled states and at the Fermi level can be too high."], "values": {"filled_shells": {"Y 4d": {"electrons_per_atom": 2.3, "centre_eV": -2.58, "lower_mark_eV": -7.8, "upper_mark_eV": -0.4}, "Cu 3d": {"electrons_per_atom": 9.7, "centre_eV": -4.12, "lower_mark_eV": -5.0, "upper_mark_eV": -3.0}, "Si 3p": {"electrons_per_atom": 3.1, "centre_eV": -3.81, "lower_mark_eV": -7.7, "upper_mark_eV": -1.5}}, "states_at_the_fermi_level_per_eV_per_atom": 0.31, "mean_states_per_eV_per_atom_in_ranges_from_the_fermi_level": {"−1.5 to 0 eV": 0.34, "−0.3 to 0 eV": 0.31, "0 to 0.3 eV": 0.29, "0 to 1.5 eV": 0.35}, "shares_at_the_fermi_level_percent": {"Y 4d": 67, "Si 3p": 15, "Cu 3d": 4, "the rest": 14}, "states_at_the_fermi_level_per_eV_per_atom_of_its_element": {"Y 4d": 0.63, "Cu 3d": 0.084, "Si 3p": 0.092}}, "structure": {"cell": {"a": 7.947, "c": 4.102}, "sites": [["Y", "1a", 0, 0, 0], ["Y", "3f", 0.5, 0, 0], ["Cu", "2d", "1/3", "2/3", 0.5], ["Si", "6m", 0.1695, 0.339, 0.5]], "relaxed_in": "r²SCAN", "starting_structure": "a calculated one, made by putting other elements into a structure from the Materials Project or the Crystallography Open Database and relaxing it with the learned potential PET-OMat"}, "ground_state": {"method": "r²SCAN", "program": "our DFT code", "energy_above_hull_meV_per_atom": 12, "magnetic_order": "none"}, "notes_on_the_results": {"notes": ["Within 1.5 eV of the Fermi level the density of states, per eV and atom and averaged over about 0.1 eV, is highest (0.61) at +1.25 eV. Within 1.5 eV of the Fermi level it is lowest (0.22) at +0.45 eV.", "The remaining notes are on the crystal's structure and ground state.", "The crystal lies 12 meV per atom above another structure of this formula, one from OQMD in space group Fmmm."]}, "run_times": {"this_property": ["Our DFT code, r²SCAN single point with density of states (12 atoms, 225 k-points, 1,600-point k-mesh for the density of states): 17 s on 16 vCPUs (AMD EPYC)."]}}